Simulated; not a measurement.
{"formula": "YIrSn3", "space_group": "I4mm", "property": "relaxed structure and formation energy", "method": {"name": "r²SCAN", "program": "dft", "known_error": "On alloys and other crystals with few anions or none in our tests, it missed measured formation enthalpies by 0.05 eV per atom and volumes by 1.5% on average. Its competing phases and elements may have used any of our builds. Put on one zero, their energies agreed within 0.13 meV per atom in nine of ten, but about one magnetic run in fifty ended in another state."}, "notes": ["The values with spin–orbit coupling rest on a further run, with no atom moved. All the others leave it out.", "The hull is built from a list of measured and predicted phases of these elements, in the same method. Most of those were relaxed by a learned potential and then loosely by DFT, which in a few left the potential's cell as it was.", "In our tests the cohesive energies of 22 transition metals missed by 0.4 eV per atom on average, and a compound carries its elements' errors in proportion.", "The states at the Fermi level are averaged over about 0.1 eV.", "A label such as Sn1 counts that element's sites, in the structure's order.", "The formation energy is relative to hcp Y (ferromagnetic in r²SCAN, unlike the real metal; the moments lower that metal by about 40 meV per Y atom), fcc Ir and grey Sn.", "Our list of phases has no other structure of this formula, so none was compared.", "r²SCAN puts grey tin, the reference for Sn, about 0.1 eV per atom too far below white tin, the metal (against the real difference in Mehl et al., arXiv:2010.07168). So a metal's formation energy can be about 0.1 eV too high for each Sn atom, as our fit to measured intermetallics also finds, with a wide scatter. That changes its energy above the hull only where elemental Sn is a competing phase."], "structure": {"cell": {"a": 4.742, "c": 10.924}, "sites": [["Y", "2a", 0, 0, 0], ["Ir", "2a", 0, 0, 0.324], ["Sn", "2a", 0, 0, 0.5544], ["Sn", "4b", 0, 0.5, 0.2287]], "relaxed_in": "r²SCAN", "before_relaxation": {"source": "a guess, made by putting other elements into a known structure and scaling its cell", "space_group": "I4mm", "cell": {"a": 4.713, "c": 11.041}, "sites": [["Y", "2a", 0, 0, 0], ["Ir", "2a", 0, 0, 0.3463], ["Sn", "2a", 0, 0, 0.584], ["Sn", "4b", 0, 0.5, 0.2337]]}}, "values": {"formation_energy_eV_per_atom": -0.399, "energy_above_hull_meV_per_atom": 209, "cohesive_energy_eV_per_atom": 4.6, "band_gap_eV": 0.0, "states_at_fermi_level_per_eV_per_atom": 0.27, "unenhanced_sommerfeld_coefficient_mJ_per_K2_per_mol_of_atoms": 0.64, "density_g_per_cm3": 8.62, "volume_Å3_per_atom": 24.56, "magnetic_order": "none", "formation_energy_with_spin_orbit_eV_per_atom": -0.391, "band_gap_with_spin_orbit_eV": 0.0, "states_at_fermi_level_with_spin_orbit_per_eV_per_atom": 0.27, "dimensions_of_bonding": 3, "is_polar": true, "nearest_neighbours_Å": {"Ir–Sn": 2.52, "Y–Sn": 3.41}, "neighbours": {"Y": "12 Sn (4 at 3.41, 4 at 3.44 and 4 at 3.80 Å) and 5 Ir (1 at 3.54 and 4 at 3.87 Å)", "Ir": "5 Sn (1 at 2.52 and 4 at 2.59 Å) and 5 Y (1 at 3.54 and 4 at 3.87 Å)", "Sn1": "1 Ir at 2.52 Å, 4 Sn at 3.04 Å and 4 Y at 3.41 Å", "Sn2": "2 Ir at 2.59 Å (133° apart), 6 Sn (2 at 3.04 and 4 at 3.35 Å) and 4 Y (2 at 3.44 and 2 at 3.80 Å)"}, "lowest_mixture_of_other_formulas": [{"formula": "Y7Ir6Sn23", "space_group": "P-3m1", "share_of_atoms": 0.686, "formation_energy_eV_per_atom": -0.576, "structure_is_by_analogy": true}, {"formula": "Y2Ir3Sn5", "space_group": "Cmc2_1", "share_of_atoms": 0.286, "formation_energy_eV_per_atom": -0.681, "structure_is_by_analogy": true}, {"formula": "YSn2", "space_group": "Cmcm", "share_of_atoms": 0.029, "formation_energy_eV_per_atom": -0.639, "structure_is_from": "the Materials Project"}], "energy_above_that_mixture_meV_per_atom": 209}, "notes_on_the_results": {"notes": ["DFT reaches this structure both by itself and after a learned potential has taken the relaxation's first steps. No distortion of lower symmetry was looked for, except any that an order of spins or orbitals brings, so the crystal may be unstable against one.", "No lower state came from starting with parallel or opposed spins.", "Its electrons could fill whole bands, but these overlap the next by at least 1.67 eV."]}, "run_times": {"relaxation_and_ground_state": ["The learned potential PET-MAD, first guess at the structure, which DFT may not use (5 atoms): 13 s on 4 vCPUs (AMD EPYC).", "r²SCAN single point, 9 runs: from 5 s (5 atoms, 256 k-points, light settings) to 24 s (10 atoms, 128 k-points, spin-polarised, light settings) on 4 vCPUs (AMD EPYC), summing to 96 s.", "r²SCAN single point (10 atoms, 128 k-points, spin-polarised, light settings): 11 s on 16 vCPUs (Intel Xeon).", "r²SCAN relaxation, 2 runs (5 atoms): 14 s (400 k-points, 5 steps) and 15 s (128 k-points, 7 steps) on 4 vCPUs (AMD EPYC).", "r²SCAN single point with band energies (5 atoms, 400 k-points, bands at 153 k-points): 20 s on 4 vCPUs (AMD EPYC).", "r²SCAN single point with density of states (5 atoms, 147 k-points, 1,176-point k-mesh for the density of states): 13 s on 4 vCPUs (AMD EPYC).", "r²SCAN+SOC single point with density of states (5 atoms, 147 k-points, 1,176-point k-mesh for the density of states): 11 s on 16 vCPUs (AMD EPYC).", "Together these used 17 vCPU-minutes."]}}